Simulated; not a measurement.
{"formula": "V15Pt", "space_group": "Pm-3m", "property": "relaxed structure and formation energy", "method": {"name": "r²SCAN", "program": "dft", "known_error": "On magnetic metals in our tests, it missed measured formation enthalpies by 0.08 eV per atom and volumes by 2% on average. Its competing phases and elements may have used any of our builds. Put on one zero, their energies agreed within 0.13 meV per atom in nine of ten, but about one magnetic run in fifty ended in another state."}, "notes": ["A learned potential took the relaxation's first steps, and DFT finished it. No distortion of lower symmetry was looked for, except any that an order of spins or orbitals brings, so the crystal may be unstable against one.", "The values with spin–orbit coupling rest on a further run, with no atom moved and the spins started along c. All the others leave it out.", "The hull is built from a list of measured and predicted phases of these elements, in the same method. Most of those were relaxed by a learned potential and then loosely by DFT, which in a few left the potential's cell as it was.", "In our tests the cohesive energies of 22 transition metals missed by 0.4 eV per atom on average, and a compound carries its elements' errors in proportion.", "The states at the Fermi level are averaged over about 0.1 eV.", "A label such as V1 counts that element's sites, in the structure's order.", "The formation energy is relative to bcc V and fcc Pt.", "Our list of phases has no other structure of this formula, so none was compared."], "caution": "Some of these results are doubtful; see the notes after them.", "values": {"formation_energy_eV_per_atom": -0.148, "energy_above_hull_meV_per_atom": 0, "cohesive_energy_eV_per_atom": 4.88, "band_gap_eV": 0.0, "states_at_fermi_level_per_eV_per_atom": 1.28, "unenhanced_sommerfeld_coefficient_mJ_per_K2_per_mol_of_atoms": 3.02, "density_g_per_cm3": 7.45, "volume_Å3_per_atom": 13.36, "magnetic_order": "antiferromagnetic", "kind_of_order_is_decided_in_this_method": false, "net_moment_μB_per_formula_unit": 0.0, "formation_energy_with_spin_orbit_eV_per_atom": -0.151, "band_gap_with_spin_orbit_eV": 0.0, "states_at_fermi_level_with_spin_orbit_per_eV_per_atom": 1.29, "dimensions_of_bonding": 3, "is_polar": false, "nearest_neighbours_Å": {"V–V": 2.54, "V–Pt": 2.64}, "neighbours": {"V1": "14 V (8 at 2.54 and 6 at 2.99 Å)", "V2": "12 V (8 at 2.60 and 4 at 2.99 Å) and 2 Pt at 2.99 Å", "V3": "14 V (8 at 2.57 and 6 at 2.99 Å)", "V4": "13 V (7 at 2.54 to 2.60 and 6 at 2.94 to 3.04 Å) and 1 Pt at 2.64 Å", "Pt": "14 V (8 at 2.64 and 6 at 2.99 Å)"}, "lowest_mixture_of_other_formulas": [{"formula": "V11Pt", "space_group": "Immm", "share_of_atoms": 0.75, "formation_energy_eV_per_atom": -0.194, "structure_is_by_analogy": true}, {"formula": "V", "share_of_atoms": 0.25}], "energy_above_that_mixture_meV_per_atom": -3}, "structure": {"cell": {"a": 5.979}, "sites": [["V", "1a", 0, 0, 0], ["V", "3c", 0, 0.5, 0.5], ["V", "3d", 0.5, 0, 0], ["V", "8g", 0.2455, 0.2455, 0.2455], ["Pt", "1b", 0.5, 0.5, 0.5]], "relaxed_in": "r²SCAN", "before_relaxation": {"source": "a guess, made by putting other elements into another crystal's structure, and relaxing or resizing it with learned potentials", "space_group": "Pm-3m", "cell": {"a": 5.965}, "sites": [["V", "1a", 0, 0, 0], ["V", "3c", 0, 0.5, 0.5], ["V", "3d", 0.5, 0, 0], ["V", "8g", 0.2465, 0.2465, 0.2465], ["Pt", "1b", 0.5, 0.5, 0.5]]}}, "notes_on_the_results": {"notes": ["The relaxed crystal is itself among the listed phases, one built by analogy with a form of Nb₁₄VPt.", "The magnetic order is undecided, since the lowest states are too close to rank with confidence. DFT often gives a metal weak moments that the real one lacks, so this one's may not be real.", "In its magnetic order, a distortion strains the crystal by up to 0.9%, which is averaged out in the structure that is given."]}, "run_times": {"relaxation_and_ground_state": ["The learned potential PET-OMat, first guess at the structure, which DFT may not use (16 atoms): 9 s on 4 vCPUs (AMD EPYC).", "r²SCAN single point, 13 runs (16 atoms): from 11 s (256 k-points, light settings) to 50 s (256 k-points, spin-polarised, light settings) on 4 vCPUs (AMD EPYC), summing to 5.8 min.", "r²SCAN single point, 10 runs: from 9 s (32 atoms, 128 k-points, light settings) to 2.6 min (32 atoms, 128 k-points, spin-polarised, light settings) on 16 vCPUs, summing to 7.3 min.", "r²SCAN relaxation, 3 runs: from 12 s (16 atoms, 256 k-points, 5 steps) to 95 s (32 atoms, 5×5×5 k-mesh, spin-polarised, 8 steps) on 16 vCPUs (AMD EPYC), summing to 2.2 min.", "r²SCAN single point with band energies (32 atoms, 8×8×8 k-mesh, bands at 65 k-points, spin-polarised): 2.8 min on 16 vCPUs (AMD EPYC).", "r²SCAN single point with density of states (32 atoms, 50 k-points, 400-point k-mesh for the density of states, spin-polarised): 44 s on 16 vCPUs (AMD EPYC).", "r²SCAN+SOC single point with density of states (32 atoms, 50 k-points, 400-point k-mesh for the density of states): 6.6 min on 16 vCPUs (AMD EPYC).", "Together these used 5.6 vCPU-hours."]}}